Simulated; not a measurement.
{"formula": "Rb2Hg2PtBr8", "space_group": "C2/m", "property": "orbital make-up of the electronic states", "method": {"name": "r²SCAN+rVV10, with Löwdin's projections of the states", "program": "our DFT code", "known_error": "In our tests on 61 crystals, our DFT code and VASP agreed within 0.05 eV on a centre and 1 point on a share nine times in ten, but another choice of orbitals often changes a share by 10 to 60% of itself, and typically moves a centre by 0.1 eV, or by 0.3 for an early metal's d and 0.7 for a metal's p."}, "notes": ["Our DFT code projects the states on free atoms' orbitals, made orthogonal by Löwdin's method, and our own script averages over energy, so counts and shares are approximate.", "A shell's centre is the mean energy of the middle 80% of its filled states, over all its element's atoms, and its marks are the means around their 10% and 90% points. Its count includes its share of the bonds, so a formally empty shell has one too.", "Energies are from the valence-band top, and states are counted down to −12 eV, or −17 for Rb 4p, Hg 5d and Br 4p. A shell may have gaps between its marks, so its centre is a mean and needn't be a level. Weight in a distant band can pull a mark far out, and the centre too.", "The shares of the highest filled and the lowest empty state are means over any states that are degenerate with them. Those within 0.3 eV can differ, since a flatter band nearby can outweigh that state.", "The rest of the states lies in shells that aren't named, such as most elements' outer s, or in no orbital, as between the atoms. At the lowest empty state it is so large that the named shells are a poor description. Most metals' empty p shells aren't projected on, so their neighbours' counts and shares take in part of that weight.", "The remaining notes are on the crystal's structure and ground state.", "In our tests on compounds of Rh, Ir, Pd, Pt or Au with oxygen or a halogen, the gap in r²SCAN+rVV10 was typically 30 to 50% narrower than HSE06's, which may itself be too wide.", "With spin–orbit coupling a gap in r²SCAN+rVV10 is usually too narrow, so it needn't be nearer the real one than the gap without."], "values": {"filled_shells": {"Rb 4p": {"electrons_per_atom": 6.0, "centre_eV": -9.87, "lower_mark_eV": -9.9, "upper_mark_eV": -9.8}, "Hg 5d": {"electrons_per_atom": 9.9, "centre_eV": -6.48, "lower_mark_eV": -7.1, "upper_mark_eV": -5.5}, "Pt 5d": {"electrons_per_atom": 8.8, "centre_eV": -1.39, "lower_mark_eV": -4.3, "upper_mark_eV": -0.1}, "Br 4p": {"electrons_per_atom": 5.5, "centre_eV": -2.36, "lower_mark_eV": -4.5, "upper_mark_eV": -0.9}}, "shares_within_0.3_eV_of_the_valence_band_top_percent": {"Pt 5d": 61, "Br 4p": 35, "Hg 5d": 1, "the rest": 4}, "shares_within_0.3_eV_of_the_conduction_band_bottom_percent": {"Br 4p": 41, "Pt 5d": 18, "Hg 5d": 2, "the rest": 39}, "shares_of_the_highest_filled_state_percent": {"Pt 5d": 53, "Br 4p": 42, "Hg 5d": 2, "the rest": 3}, "shares_of_the_lowest_empty_state_percent": {"Br 4p": 33, "Hg 5d": 3, "Pt 5d": 2, "the rest": 62}}, "structure": {"cell": {"a": 11.903, "b": 7.058, "c": 10.203, "beta": 108.83}, "sites": [["Rb", "4i", 0.3966, 0, 0.1711], ["Hg", "4i", 0.1316, 0, 0.4002], ["Pt", "2a", 0, 0, 0], ["Br", "4i", 0.0888, 0, 0.6927], ["Br", "4i", 0.3512, 0, 0.5029], ["Br", "8j", 0.1344, 0.242, 0.1365]], "relaxed_in": "r²SCAN+rVV10", "starting_structure": "a calculated one, made by putting other elements into a structure from the Materials Project or the Crystallography Open Database and relaxing it with the learned potential PET-OMat"}, "ground_state": {"method": "r²SCAN+rVV10", "program": "our DFT code", "energy_above_hull_meV_per_atom": 17, "magnetic_order": "none"}, "notes_on_the_results": {"notes": ["The highest energy at which Rb 4p holds most of the states is −9.77 eV, and the next band begins 2.45 eV above that.", "These states are calculated without spin–orbit coupling, which would split Br 4p, Hg 5d, Pt 5d and Rb 4p."]}, "run_times": {"this_property": ["Our DFT code, r²SCAN+rVV10 single point with density of states (13 atoms, 75 k-points, 600-point k-mesh for the density of states): 66 s on 16 vCPUs (Intel Xeon)."]}}